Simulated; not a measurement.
{"formula": "Sr2TbAlSe5", "space_group": "Cmc2_1", "property": "point defect", "of": {"defect": "Si on Al's site"}, "method": {"name": "HSE06 supercell at one k-point, with the atoms held where r²SCAN+rVV10 left them after a search in PBEsol, and corrected for its size", "program": "VASP 6.6.1, with our DFT code for the band gap and the permittivities, and pydefect 0.10.1 for the correction"}, "notes": ["Charges from +1 to −1 were calculated, in a supercell of 54 atoms whose images lie 11.0 Å apart. There, at one mean-value k-point, away from Γ, VASP relaxed eleven defect structures with PBEsol, and then, with r²SCAN+rVV10, the best at each charge that the defect held. A relaxation stops, often at its first step in the second functional, once it is predicted to gain under 4 meV more in the first or 8 meV in the second, and that gain is counted. One that runs out of steps may have up to 50 meV left. The size correction (after Kumagai and Oba) uses a static permittivity of 12.5 to 13.1 by axis.", "Only the nearest neighbours are listed, so longer bonds may be left out.", "The remaining notes are on the crystal's structure and ground state.", "Tb is calculated as trivalent, with its 4f electrons held in the core, so their moment and levels are left out. Its PAW file is pslibrary's, regenerated with an added f projector that was set by agreement with VASP.", "The gap in r²SCAN+rVV10 is usually too narrow, but the 4f levels that are left out, above all Pr's and Tb's, can really lie inside a wide gap, and make the real one narrower still."], "caution": "Some of these results are doubtful; see the notes after them.", "values": {"host_band_gap_eV": 2.46, "stable_charges": [1, 0, -1], "transition_levels": [{"charges": "+1/0", "above_valence_band_eV": 1.85, "below_conduction_band_eV": 0.61}, {"charges": "0/-1", "above_valence_band_eV": 2.11, "below_conduction_band_eV": 0.35}]}, "structure": {"cell": {"a": 4.088, "b": 18.367, "c": 12.823}, "sites": [["Sr", "4a", 0, 0.1168, 0], ["Sr", "4a", 0, 0.1248, 0.3561], ["Tb", "4a", 0, 0.2064, 0.655], ["Al", "4a", 0, 0.4425, 0.2549], ["Se", "4a", 0, 0.0423, 0.6505], ["Se", "4a", 0, 0.2941, 0.0053], ["Se", "4a", 0, 0.3166, 0.3137], ["Se", "4a", 0, 0.356, 0.6761], ["Se", "4a", 0, 0.4975, 0.9148]], "relaxed_in": "r²SCAN+rVV10", "starting_structure": "a calculated one from the Alexandria database"}, "ground_state": {"method": "r²SCAN+rVV10", "program": "our DFT code", "energy_above_hull_meV_per_atom": 8, "magnetic_order_without_4f_moments": "none"}, "notes_on_the_results": {"notes": ["VASP then ran HSE06 on four of the defect's structures and on the perfect cell, with the atoms held. Those are the states that were stable in r²SCAN or might become so, and the hybrid hasn't tested any other charge. The valence-band top is the perfect cell's highest level, moved by r²SCAN's step from its k-point to the true top, and the gap of 2.5 eV is HSE06's by our DFT code. The 4f electrons of Tb are held in the core, so any band edge, level or trapping that they would bring is left out.", "As the Fermi level rises through the gap, the defect's charge goes from +1 to 0, then −1. (+1/0) lies 1.85 eV above the valence-band top and 0.61 eV below the conduction-band bottom. (0/−1) lies 2.11 eV above the valence-band top and 0.35 eV below the conduction-band bottom.", "Counting from the valence-band top, the study from r²SCAN+rVV10's energies, in the same gap, has (+1/0) at 1.52 eV; (0/−1) unsettled at 2.37 eV. That study's energy at a charge of 0 isn't plain r²SCAN's, whose self-interaction tends to spread a carrier. The trapped electron's energy is taken from its orbital, as calculated in the same structure without that carrier. Not all of that study's levels are settled.", "At a charge of +1, it has 4 Se at 2.23 to 2.36 Å, where Al had 4 Se at 2.33 to 2.46 Å. At a charge of 0, with one unpaired electron and 36% of the atoms' spin on one Si, it has 4 Se at 2.28 to 2.43 Å, where Al had 4 Se at 2.33 to 2.46 Å. At a charge of −1, it has 4 Se at 2.40 to 2.60 Å, where Al had 4 Se at 2.33 to 2.46 Å, and lies 0.4 Å off the site.", "With self-interaction taken out, the study in r²SCAN traps an electron 0.94 eV from the conduction-band bottom, at a charge of 0. Methods can differ by half an eV or more on such a carrier, even on one structure.", "HSE06 often makes so wide a gap too narrow, by a few tenths of an eV or, in the widest, by over 2 eV, so levels may lie further from one edge or both than is given, and one just inside the true gap may be missed."], "on_the_method": {"known_error": "Twenty donors' levels were 0.13 eV from measured ones on average, but the eight deeper than 0.1 eV were 0.3 off and the worst 1.2."}}, "run_times": {"this_property": ["Our DFT code, r²SCAN single point, 2 runs (18 atoms): 32 s (20 k-points) and 84 s (80 k-points) on 4 vCPUs (Intel Xeon).", "Our DFT code, r²SCAN single point with band energies (18 atoms, 20 k-points, bands at 48 k-points): 29 s on 16 vCPUs (Intel Xeon).", "Our DFT code, r²SCAN single point with band energies, 2 runs (18 atoms): 26 s (20 k-points, bands at 9 k-points) and 61 s (81 k-points, bands at 4 k-points) on 4 vCPUs (Intel Xeon).", "Our DFT code, HSE06 single point (18 atoms, 20 k-points): 3.3 min on 16 vCPUs (Intel Xeon).", "Our DFT code, r²SCAN DFPT Γ-point phonons, permittivity and Born charges with their ground state (18 atoms, 40 k-points, 384-point k-mesh for the field's response in a reduced basis): 40 min on 16 vCPUs (Intel Xeon).", "pydefect, finite-size charge corrections, 16 runs: 2 to 3 s each on 4 vCPUs (AMD EPYC), summing to 40 s.", "Its runs, timed or not, include those on the perfect crystal, and the semilocal search for the defect's structures."]}}